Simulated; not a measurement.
{"formula": "BaTe", "space_group": "Fm-3m", "property": "point defect", "of": {"defect": "interstitial Ba"}, "method": {"name": "r²SCAN+rVV10 supercell at one k-point, searched from several starting structures in PBEsol, corrected for its size, and set against HSE06's band edges", "program": "VASP 6.6.1, with our DFT code for the band edges and the permittivity, and pydefect 0.10.1 for the correction", "known_error": "This sort of defect wasn't checked systematically, but donors' levels deeper than 0.1 eV were 0.4 eV from measured ones on average, and anion vacancies' 0.6 eV; formation energies were 0.5 eV off for Schottky and Frenkel pairs, nearly all in halides, and a like calculation of neutral oxygen vacancies was 0.8 eV off."}, "notes": ["Charges from +2 to −2 were calculated, in a supercell of 54 atoms whose images lie 14.9 Å apart. There, at one mean-value k-point, away from Γ, VASP relaxed seven defect structures with PBEsol, and then, with r²SCAN+rVV10, the best at each charge that the defect held. A relaxation stops, often at its first step in the second functional, once it is predicted to gain under 4 meV more in the first or 8 meV in the second, and that gain is counted. One that runs out of steps may have up to 50 meV left. The size correction (after Kumagai and Oba) uses a static permittivity of 11.1.", "Only the nearest neighbours are listed, so longer bonds may be left out.", "The remaining notes are on the crystal's structure and ground state.", "The gap in r²SCAN+rVV10 is typically 20 to 30% too narrow, by our tests.", "With spin–orbit coupling a gap in r²SCAN+rVV10 is usually too narrow, so it needn't be nearer the real one than the gap without."], "caution": "Some of these results are doubtful; see the notes after them.", "values": {"host_band_gap_eV": 2.3, "stable_charges": [2, 1, 0], "further_charges_may_be_stable": true, "transition_levels": [{"charges": "+2/+1", "above_valence_band_eV": 2.07, "below_conduction_band_eV": 0.24}, {"charges": "+1/0", "above_valence_band_eV": null, "below_conduction_band_eV": null}], "formation_energy_with_fermi_level_at_valence_band_top_eV": {"+2": -1.14, "+1": 0.93, "0": null}, "formation_energy_with_fermi_level_in_mid_gap_eV": 1.16, "growth_for_these_energies": {"favours_the_defect": "most", "chemical_potentials_from_elements_at_0_K_eV": {"Ba": 0.0}, "in_equilibrium_with": ["elemental Ba"]}, "opposite_growth": {"chemical_potentials_from_elements_at_0_K_eV": {"Ba": -4.16}, "in_equilibrium_with": ["solid BaTe₂ from the Materials Project"], "adds_to_formation_energy_eV": 4.16}, "unpaired_electrons": {"+2": 0, "+1": 1}}, "structure": {"cell": {"a": 7.016}, "sites": [["Ba", "4a", 0, 0, 0], ["Te", "4b", 0.5, 0.5, 0.5]], "relaxed_in": "r²SCAN+rVV10", "starting_structure": "a measured one from the Crystallography Open Database"}, "ground_state": {"method": "r²SCAN+rVV10", "program": "our DFT code", "energy_above_hull_meV_per_atom": 0, "magnetic_order": "none"}, "notes_on_the_results": {"notes": ["Aligned by the mean electrostatic potential, HSE06's valence-band top lies 0.26 eV below r²SCAN+rVV10's, and its conduction-band bottom 0.21 eV above r²SCAN+rVV10's, whose gap is 1.84 eV with the supercell's settings. These values leave out spin–orbit coupling, which narrows the ground state's gap by 0.26 eV. Unless it is said below, a deep level stays put while those edges move, so its depth changes by that edge's shift.", "The level (+1/0) isn't given: a further electron may well be held like the one before it, but this method can't show how deeply. It isn't known whether the defect can turn negative. At a charge of +1 the electron has a wide orbital made of the band's own states, so that electron's energy is counted from the conduction-band bottom, and moves with it from r²SCAN to HSE06.", "At a charge of +2, it has 4 Te at 3.15 Å and 4 Ba at 3.48 Å. At a charge of +1, with one unpaired electron, it has 4 Te at 3.16 Å and 4 Ba at 3.46 Å.", "The following capture's numbers are only for information, and aren't settled, since a carrier has a wide orbital, which so small a cell confines. At a charge of +1 the defect can capture a hole from the valence-band top, which frees 2.07 eV. The atoms then move, by 1.1 amu^½ Å in mass-weighted distance, and give 0.12 eV to phonons, so the emission peaks at 1.95 eV. Of that relaxation, 0.11 eV is the correction for the cell's size, mostly for the ions' polarisation beyond it. The motion and its forces are only those within the cell. They relax too little within the cell for the phonons' energy to be told from noise, but by a classical estimate the band is 0.19 eV wide at half its height at 300 K. As it came, that energy is 13 meV, for a Huang–Rhys factor of 9.0, which is only for information. The two states' parabolas cross 7.9 eV up, which is the classical barrier to capture without light. Any error in HSE06's gap passes into these energies.", "These further numbers aren't settled. By r²SCAN+rVV10's own states, at +2, +1, 0, −1 and −2, (+1/0) lies 0.01 eV inside the conduction band. A carrier in a wide orbital is counted from its band edge there, and moves with it from r²SCAN to HSE06. The energy of so spread an electron depends on the cell. At its one k-point, the perfect crystal's lowest empty level lies 0.32 eV above the conduction-band bottom.", "These numbers aren't settled, and are only for information. With the Fermi level at the valence-band top, the formation energy came out at 3.19 eV or less at a charge of 0. A bound isn't a run's energy, but that of the next charge with a weakly bound carrier added.", "With the Fermi level at the valence-band top, the formation energy is 5.82 eV at a charge of −1 and 8.63 eV at −2. By these runs those charges are never stable, and in a larger cell the defect may not keep them.", "With the Fermi level less than 0.57 eV above the valence-band top its energy is below zero, so it would form until it had pushed the Fermi level back."]}, "run_times": {"this_property": ["Our DFT code, r²SCAN single point, 2 runs (2 atoms): 5 s (5×5×5 k-mesh) and 5 s (432 k-points) on 4 vCPUs (AMD EPYC).", "Our DFT code, r²SCAN single point with band energies, 4 runs (2 atoms): from 3 s (5×5×5 k-mesh, bands at 12 k-points) to 5 s (6×6×6 k-mesh, bands at 4 k-points) on 4 vCPUs, summing to 16 s.", "Our DFT code, HSE06 single point with band energies (2 atoms, 5×5×5 k-mesh, bands at 1 k-point): 9 s on 16 vCPUs (AMD EPYC).", "Our DFT code, r²SCAN DFPT Γ-point phonons, permittivity and Born charges with their ground state (2 atoms, 6×6×6 k-mesh, further k-points of its own for the field's response): 11 s on 4 vCPUs (Intel Xeon 6975P-C).", "pydefect, finite-size charge corrections, 11 runs: 2 to 6 s each on 4 vCPUs (Intel Xeon), summing to 41 s.", "Its runs, timed or not, include those on the perfect crystal, and any on an element, but not those behind its hull of competing phases."]}}